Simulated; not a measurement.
{"formula": "MoB2", "space_group": "P6/mmm", "property": "surface energy and work function", "of": {"face": "(0 0 0 1)", "terminations": ["Mo, with 2 B at 1.66 Å beneath it as cut", "2 B, with Mo at 1.66 Å beneath it as cut"]}, "method": {"name": "r²SCAN on a slab", "program": "dft", "known_error": "In our r²SCAN tests, work functions were 0.2 eV too low on average and up to 0.7 (37 faces of 16 crystals), and five elements' mean surface energies within 21% of measurement; compounds' are untested."}, "notes": ["The surface stress is rough: in our test on one face of a metal, it went from 0.8 to 1.9 N/m with the mesh and the thickness.", "The cut breaks 76.1 Mo–B (2.41 Å) and 12.7 Mo–Mo (3.32 Å) bonds per nm², for the two new faces together.", "The slab's two sides differ, so its energy and stress are their means, and any pair of numbers is in the order of the terminations.", "The slab is bare and stoichiometric. A learned potential (PET-OMat) chose its cut and starting positions, from which r²SCAN relaxed it, with its middle held. A reconstruction may have been missed, and no other thickness was tried.", "The remaining notes are on the crystal's structure and ground state.", "A real form can lie above another if it is made at high pressure or temperature. DFT can also misrank two forms, as r²SCAN puts rutile above anatase, and hcp Co above bcc."], "values": {"mean_surface_energy_J_per_m2": 2.32, "work_function_eV": [4.56, 6.18], "mean_tensile_surface_stress_averaged_over_directions_N_per_m": -1.9, "outer_atoms_move_out_from_slab_middle_A": [{"Mo": -0.33}, {"B": -0.05}]}, "structure": {"cell": {"a": 3.017, "c": 3.324}, "sites": [["Mo", "1a", 0, 0, 0], ["B", "2d", "1/3", "2/3", 0.5]], "relaxed_in": "r²SCAN", "starting_structure": "a calculated one from the Materials Project", "slab": {"atoms": 15, "thickness_A": 16.6, "surface_cell": {"a": 3.02, "b": 3.02, "gamma": 120.0}}}, "ground_state": {"method": "r²SCAN", "program": "dft", "energy_above_hull_meV_per_atom": 178, "magnetic_order": "none"}, "notes_on_the_results": {"notes": ["Another cut of this face gives 2.07 J/m².", "The remaining notes are on the crystal's structure and ground state.", "The crystal lies 178 meV per atom above another structure of this formula, one from the Materials Project in space group R-3m."]}, "run_times": {"this_property": ["The learned potential PET-OMat, first guess at the structure, which DFT may not use (3 atoms): 11 s on 4 vCPUs (AMD EPYC).", "The learned potential PET-OMat, screening and relaxations of candidate slabs, 3 runs (at most 112 atoms): from 25 s (1 face) to 1.7 min (12 faces) on 16 vCPUs (AMD EPYC), summing to 2.5 min.", "r²SCAN relaxation in a fixed cell, 4 runs (cell with vacuum): from 9 s (15 atoms, 144 k-points, 5 steps) to 40 s (36 atoms, 72 k-points, 8 steps) on 16 vCPUs (AMD EPYC), summing to 1.7 min.", "r²SCAN single point, 4 runs: from 6 s (6 atoms, 3,960 k-points) to 43 s (36 atoms, 162 k-points, cell with vacuum) on 16 vCPUs (AMD EPYC), summing to 1.7 min.", "r²SCAN single point, 4 runs: from 9 s (3 atoms, 6,480 k-points) to 51 s (3 atoms, 10,368 k-points) on 4 vCPUs (AMD EPYC), summing to 2.0 min.", "Together these used 1.7 vCPU-hours.", "These runs were for 4 cuts of its faces together."]}}